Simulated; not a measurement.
{"formula": "Li2Pt3B", "space_group": "P4_332", "property": "sound speeds, the Debye temperature, and rough estimates of the thermal conductivity", "method": {"name": "Christoffel's equation for sound, starting from the crystal as relaxed in r²SCAN+rVV10", "program": "dft", "in_general": "The elastic constants, from strained cells in the ground state's own method, give the speeds and the Debye temperature. Cahill's model gives the conductivity of a glass, and Slack's formula a rough one for the crystal, with no scattering calculated and the anharmonicity guessed from Poisson's ratio. In our test on 51 measured crystals, with r²SCAN's elastic constants, Slack's was typically off by a factor of 2.6, either way. The ground state's own program gives the stresses. Our own scripts fit the elastic constants to them, and apply the published formulas."}, "caution": "Some of these results are doubtful; see the notes after them.", "structure": {"cell": {"a": 6.767}, "sites": [["Li", "8c", 0.4463, 0.4463, 0.4463], ["Pt", "12d", 0.125, 0.6883, 0.5617], ["B", "4a", 0.125, 0.125, 0.125]], "relaxed_in": "r²SCAN+rVV10", "starting_structure": "a measured one from the Crystallography Open Database"}, "values": {"longitudinal_sound_speed_of_a_polycrystal_in_km/s": null, "shear_sound_speed_of_a_polycrystal_in_km/s": null, "Debye_mean_of_the_sound_speeds_in_km/s": null, "highest_sound_speed_in_any_direction_in_km/s": null, "lowest_sound_speed_in_any_direction_in_km/s": null, "acoustic_impedance_of_a_polycrystal_in_MRayl": null, "Debye_temperature_from_the_elastic_constants_in_K": null, "least_lattice_thermal_conductivity_at_300_K_by_Cahill's_model_in_W/(m_K)": null, "lattice_thermal_conductivity_at_300_K_by_Slack's_formula_in_W/(m_K)": null}, "notes_on_the_results": {"notes": ["Sound, from the elastic constants by the DFT code's r²SCAN+rVV10: there are no speeds to give.", "Stiffness: a strain of about 2% moves atoms by up to 0.19 Å, which gains up to 9 meV per atom, so the crystal is unstable or nearly so, and there are no reliable elastic constants.", "A linear fit to the stresses all the same gives, in GPa, C₁₁ = 212, C₁₂ = 147, C₄₄ = 55.7 (atoms relaxed under strains of about 2%). Hill's mean of those gives a bulk modulus of 169 GPa and a shear modulus of 44.8 GPa. These numbers may be far off, and don't count as results."]}, "run_times": {"this_calculation": ["r²SCAN+rVV10 relaxation in a fixed cell for the elastic constants, 2 runs (24 atoms, 10×10×10 k-mesh): 11 min (13 steps) and 22 min (15 steps) on 16 vCPUs.", "r²SCAN+rVV10 single point for the elastic constants (24 atoms, 10×10×10 k-mesh): 18 s on 16 vCPUs (AMD EPYC).", "Together these used 9.0 vCPU-hours."]}}